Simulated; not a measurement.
{"subject": "Diffusion of Te along the Σ11 (113)[1-10] symmetric tilt boundary of Cu (fcc)", "series": ["Solutes and the host's own atoms diffusing along the Σ11 (113)[1-10] symmetric tilt boundary of Cu (fcc), in which the moving element changes", "Diffusion of Te along grain boundaries of Cu (fcc), in which the boundary changes", "Diffusion of Te along the Σ11 (113)[1-10] symmetric tilt boundary of metals, in which the host changes"], "method": "Plane-wave PAW r²SCAN, at a cutoff of 450 eV, with no spin–orbit coupling, zero-point energy, tunnelling or entropy. The periodic cell has 176 sites and one defect, 9.8 Å from its images. Its size is fixed, as are the atoms at its second boundary, 12.0 Å away. The perfect crystal's cell has 108 sites, and meshes that are about as dense. A learned potential proposed the defect's forms and the hops between them, some of several atoms at once, within about 4.5 Å of the boundary. An optimiser of ours then relaxed on r²SCAN's forces the forms that might be lowest, and the forms and saddles of the lowest routes, aiming at 0.03 eV/Å, on 4 k-points and with a Gaussian smearing of 0.25 eV. Those runs had no spin. It passed by those of the host's hops that the potential, corrected by the case's DFT results, put about 0.3 eV or more under their route's top. Hops in which atoms pass from site to site in a ring round the cell were left out. Each relaxed hop was traced from end to end, in steps that move no atom by more than about 1 Å, so a short one may have no points but its ends and its top. No frequencies were calculated. Each energy is a single point on 30 k-points, with a search for lower electronic states, extrapolated from a smearing of 0.15 eV. There the program solves a few k-points and interpolates to the rest, and the search's trials take a coarser mesh. The other methods are such single points on r²SCAN's deciding structures, on 30 k-points, scaled to their own volume of Cu: PBEsol (360 eV, lengths × 0.9964) and RPBE (360 eV, lengths × 1.0269). Lengths, charges and moments are r²SCAN's. A route is a chain of hops that carries Te on without end, at least partly along the named direction, and its migration barrier is its highest point over that defect's lowest form. A guest and its vacancy or extra atom travel together, within about half the cell's width, so routes on which they part are left out. Each activation energy counts from the lowest state in its own cell, so where the boundary binds the mover it can have a higher one than the crystal and still carry more. An activation energy adds the cost of forming that defect from the lowest state of Te in the same cell, with the host's atoms taken from or given to the perfect crystal.", "known_errors": "In random cases without a gap, a second search, twice as hard and on another potential, changed the easiest direction's value by 0.03 eV on average (2% of the mean value), and by over 0.1 eV in 4 of 32, and the other direction's by 0.02 eV on average (1% of the mean value), and by over 0.1 eV in 3 of 32. In tests, mostly of metals' grain boundaries, a new search in a cell of about twice the area changed the easiest direction's value by 0.15 eV on average (8% of the mean value), and by over 0.1 eV in 7 of 12, and the other direction's by 0.13 eV on average (6% of the mean value), and by over 0.1 eV in 3 of 11. One ordered boundary or interface at 0 K isn't a real one, which is more disordered and has many routes.", "lab_check": "This sort missed its lab check, of activation energies in metals. Differences between guests in one metal were off by 0.41 eV, or 148% of their measured size. Differences between metals' self-diffusion were off by 0.50 eV, or 54% of their measured size. Most guests' measurements are of the triple product, which includes segregation, and were compared with the route's top over the guest in the perfect crystal. The median of three of our higher-energy boundaries stood for a polycrystal. Each was taken in its easiest direction, though a real polycrystal needs the harder ones too.", "clean_boundary": {"method": "r²SCAN", "crystal": "fcc", "sigma": 11, "disorientation_deg": 50.48, "energy_J_m2": 0.348, "excess_volume_A": 0.14, "work_of_separation_J_m2": 3.36, "roomiest_hole_radius_A": 1.92, "roomiest_hole_radius_in_the_bulk_A": 1.79, "repeat_in_coincidence_cells": 1, "found_by": "A search of 2,376 trials on interatomic potentials, ranked by the learned PET-MAD, varied the grains' slide, the boundary's number of atoms and its repeat, at the crystal's composition. r²SCAN relaxed the lowest candidates, and this is the lowest of those that ended soundly, or the simplest that ties with it."}, "in_the_perfect_crystal": [{"defect": "Te on a site", "searched": {"PET-MAD": {"starts": 5, "forms": 1}, "r²SCAN": {"forms": 1}}, "forms": [{"form": "A", "Te": {"neighbours_A": {"Cu": [2.63, 2.63, 2.63, 2.63, 2.64, 2.64, 2.64, 2.64, 2.64, 2.64, 2.64, 2.64]}, "next_atom_beyond_those_A": 3.61, "Voronoi_volume_A3": 12.9, "from_the_nearest_Cu_site_A": 0.0, "Bader_charge_e": -0.15}, "over_the_lowest_form_eV": {"r²SCAN": 0.0}}], "lowest_form_over_the_lowest_state_of_Te_here_eV": {"r²SCAN": 0.0, "PBEsol": 0.0, "RPBE": 0.0}}, {"defect": "Te in place of Cu, with one Cu vacancy", "searched": {"PET-MAD": {"starts": 20, "forms": 5, "paths": 9}, "r²SCAN": {"forms": 2, "paths": 2, "further_tops_looked_at": 2}}, "forms": [{"form": "A", "Te": {"neighbours_A": {"Cu": [2.57, 2.57, 2.57, 2.57, 2.63, 2.63, 2.71, 2.72, 2.72, 2.72, 2.76]}, "next_atom_beyond_those_A": 3.43, "Voronoi_volume_A3": 14.4, "from_the_nearest_Cu_site_A": 0.22, "Bader_charge_e": -0.14}, "emptiest_Cu_site_before_it_was_emptied": {"neighbours_A": {"Cu": [2.53, 2.53, 2.53, 2.53, 2.53, 2.53, 2.53, 2.53, 2.53, 2.53, 2.53, 2.53]}, "next_atom_beyond_those_A": 3.58, "Voronoi_volume_A3": 11.4}, "nearest_atom_to_that_site_now_A": 2.31, "Te_to_that_A": 2.31, "over_the_lowest_form_eV": {"r²SCAN": 0.0}}, {"form": "B", "Te": {"neighbours_A": {"Cu": [2.62, 2.63, 2.63, 2.63, 2.63, 2.64, 2.64, 2.65, 2.65, 2.65, 2.65, 2.65]}, "next_atom_beyond_those_A": 3.59, "Voronoi_volume_A3": 13.0, "from_the_nearest_Cu_site_A": 0.02, "Bader_charge_e": -0.15}, "emptiest_Cu_site_before_it_was_emptied": {"neighbours_A": {"Cu": [2.53, 2.53, 2.53, 2.53, 2.53, 2.53, 2.53, 2.53, 2.53, 2.53, 2.53, 2.53]}, "next_atom_beyond_those_A": 3.58, "Voronoi_volume_A3": 11.4}, "nearest_atom_to_that_site_now_A": 2.42, "Te_to_that_A": 4.36, "over_the_lowest_form_eV": {"r²SCAN": 0.55}}], "lowest_form_over_the_lowest_state_of_Te_here_eV": {"r²SCAN": 0.6, "PBEsol": 0.73, "RPBE": 0.54}, "main_hops": [{"hop": 1, "between_forms": ["A", "A"], "atoms_that_move_A": [["Te", 2.1]], "Te_at_the_top": {"neighbours_A": {"Cu": [2.46, 2.46, 2.46, 2.47, 2.82, 2.82, 2.82, 2.82]}, "next_atom_beyond_those_A": 3.35, "Voronoi_volume_A3": 15.9, "Bader_charge_e": -0.1}, "top_over_its_two_ends_eV": {"r²SCAN": [0.47, 0.47]}, "top_over_the_lowest_form_eV": {"r²SCAN": 0.47}}, {"hop": 2, "between_forms": ["A", "B"], "atoms_that_move_A": [["Cu", 2.41]], "Cu_at_the_top": {"neighbours_A": {"Cu": [2.33, 2.34, 2.35, 2.37]}, "next_atom_beyond_those_A": 2.67, "Voronoi_volume_A3": 14.6, "Bader_charge_e": 0.08}, "top_over_its_two_ends_eV": {"r²SCAN": [0.93, 0.39]}, "top_over_the_lowest_form_eV": {"r²SCAN": 0.93}}], "lowest_route_in_any_direction": {"hops_in_a_repeat": 7, "repeat_A": 2.53, "highest_hop": 2, "migration_barrier_eV": {"r²SCAN": 0.93, "PBEsol": 0.93, "RPBE": 0.79}}}, {"defect": "Te as an interstitial, or on a site beside an interstitial Cu atom", "not_calculated": "The learned potential put this defect's forms, and any routes that it found, over 1 eV above another's."}], "at_the_boundary": [{"defect": "Te on a site", "searched": {"PET-MAD": {"starts": 21, "forms": 5}, "r²SCAN": {"forms": 1}}, "forms": [{"form": "A", "Te": {"height_A": 0.0, "neighbours_A": {"Cu": [2.63, 2.64, 2.65, 2.65, 2.67, 2.67, 2.68, 2.68, 2.71, 2.71, 2.71, 2.71]}, "next_atom_beyond_those_A": 3.6, "Voronoi_volume_A3": 13.7, "from_the_nearest_Cu_site_A": 0.04, "Bader_charge_e": -0.16}, "over_the_lowest_form_eV": {"r²SCAN": 0.0}}], "lowest_form_over_the_lowest_state_of_Te_here_eV": {"r²SCAN": 0.0, "PBEsol": 0.0, "RPBE": 0.0}}, {"defect": "Te in place of Cu, with one Cu vacancy", "searched": {"PET-MAD": {"starts": 142, "forms": 110, "paths": 190}, "r²SCAN": {"forms": 13, "paths": 11, "further_tops_looked_at": 4}}, "forms": [{"form": "A", "Te": {"height_A": 0.66, "neighbours_A": {"Cu": [2.55, 2.62, 2.62, 2.67, 2.68, 2.77, 2.77, 2.81, 2.96, 2.96, 3.15, 3.15]}, "next_atom_beyond_those_A": 3.46, "Voronoi_volume_A3": 16.2, "from_the_nearest_Cu_site_A": 0.53, "Bader_charge_e": -0.12}, "emptiest_Cu_site_before_it_was_emptied": {"height_A": 1.19, "neighbours_A": {"Cu": [2.39, 2.49, 2.51, 2.51, 2.51, 2.51, 2.53, 2.53, 2.57, 2.59, 2.59]}, "next_atom_beyond_those_A": 3.48, "Voronoi_volume_A3": 11.8}, "nearest_atom_to_that_site_now_A": 1.86, "Te_to_that_A": 1.86, "over_the_lowest_form_eV": {"r²SCAN": 0.0}}, {"form": "B", "Te": {"height_A": 0.96, "neighbours_A": {"Cu": [2.49, 2.52, 2.53, 2.55, 2.56, 2.79, 2.81, 2.88, 2.91]}, "next_atom_beyond_those_A": 3.38, "Voronoi_volume_A3": 15.8, "from_the_nearest_Cu_site_A": 1.28, "Bader_charge_e": -0.16}, "emptiest_Cu_site_before_it_was_emptied": {"height_A": 1.19, "neighbours_A": {"Cu": [2.39, 2.49, 2.51, 2.51, 2.51, 2.51, 2.53, 2.53, 2.57, 2.59, 2.59]}, "next_atom_beyond_those_A": 3.48, "Voronoi_volume_A3": 11.8}, "nearest_atom_to_that_site_now_A": 1.29, "Te_to_that_A": 1.29, "over_the_lowest_form_eV": {"r²SCAN": 0.27}}, {"form": "C", "Te": {"height_A": 1.22, "neighbours_A": {"Cu": [2.54, 2.55, 2.55, 2.58, 2.58, 2.71, 2.75, 2.78, 2.78, 2.96]}, "next_atom_beyond_those_A": 3.28, "Voronoi_volume_A3": 15.2, "from_the_nearest_Cu_site_A": 0.35, "Bader_charge_e": -0.13}, "emptiest_Cu_site_before_it_was_emptied": {"height_A": 2.2, "neighbours_A": {"Cu": [2.49, 2.51, 2.51, 2.53, 2.53, 2.54, 2.54, 2.54, 2.54, 2.55, 2.57, 2.57]}, "next_atom_beyond_those_A": 3.55, "Voronoi_volume_A3": 11.5}, "nearest_atom_to_that_site_now_A": 2.19, "Te_to_that_A": 2.19, "over_the_lowest_form_eV": {"r²SCAN": 0.36}}, {"form": "D", "Te": {"height_A": 1.1, "neighbours_A": {"Cu": [2.48, 2.59, 2.62, 2.62, 2.64, 2.65, 2.66, 2.68, 2.68, 2.71, 2.76]}, "next_atom_beyond_those_A": 3.49, "Voronoi_volume_A3": 13.6, "from_the_nearest_Cu_site_A": 0.19, "Bader_charge_e": -0.17}, "emptiest_Cu_site_before_it_was_emptied": {"height_A": 1.19, "neighbours_A": {"Cu": [2.39, 2.49, 2.51, 2.51, 2.51, 2.51, 2.53, 2.53, 2.57, 2.59, 2.59]}, "next_atom_beyond_those_A": 3.48, "Voronoi_volume_A3": 11.8}, "nearest_atom_to_that_site_now_A": 2.21, "Te_to_that_A": 3.29, "over_the_lowest_form_eV": {"r²SCAN": 0.66}}, {"form": "E", "Te": {"height_A": 1.16, "neighbours_A": {"Cu": [2.5, 2.62, 2.64, 2.64, 2.64, 2.65, 2.66, 2.67, 2.67, 2.71, 2.75]}, "next_atom_beyond_those_A": 3.44, "Voronoi_volume_A3": 13.7, "from_the_nearest_Cu_site_A": 0.08, "Bader_charge_e": -0.14}, "emptiest_Cu_site_before_it_was_emptied": {"height_A": 2.2, "neighbours_A": {"Cu": [2.49, 2.51, 2.51, 2.53, 2.53, 2.54, 2.54, 2.54, 2.54, 2.55, 2.57, 2.57]}, "next_atom_beyond_those_A": 3.55, "Voronoi_volume_A3": 11.5}, "nearest_atom_to_that_site_now_A": 2.34, "Te_to_that_A": 4.31, "over_the_lowest_form_eV": {"r²SCAN": 0.92}}], "lowest_form_over_the_lowest_state_of_Te_here_eV": {"r²SCAN": 0.36, "PBEsol": 0.43, "RPBE": 0.3}, "main_hops": [{"hop": 1, "between_forms": ["A", "D"], "atoms_that_move_A": [["Cu", 2.6]], "Cu_at_the_top": {"height_A": 1.23, "neighbours_A": {"Cu": [2.31, 2.37, 2.47, 2.53], "Te": [2.48]}, "next_atom_beyond_those_A": 2.83, "Voronoi_volume_A3": 14.5, "Bader_charge_e": 0.07}, "top_over_its_two_ends_eV": {"r²SCAN": [0.9, 0.24]}, "top_over_the_lowest_form_eV": {"r²SCAN": 0.9}}, {"hop": 2, "between_forms": ["B", "E"], "atoms_that_move_A": [["Cu", 2.38], ["Te", 1.21]], "Te_at_the_top": {"height_A": 1.13, "neighbours_A": {"Cu": [2.5, 2.55, 2.56, 2.62, 2.66, 2.72, 2.76, 2.77, 2.81, 2.87, 3.0, 3.04]}, "next_atom_beyond_those_A": 3.31, "Voronoi_volume_A3": 14.3, "Bader_charge_e": -0.14}, "top_over_its_two_ends_eV": {"r²SCAN": [0.88, 0.23]}, "top_over_the_lowest_form_eV": {"r²SCAN": 1.14}}, {"hop": 3, "between_forms": ["one that isn't listed", "one that isn't listed"], "atoms_that_move_A": [["Cu", 2.54]], "Cu_at_the_top": {"height_A": 0.6, "neighbours_A": {"Cu": [2.35, 2.35, 2.36, 2.48, 2.53, 2.61, 2.72]}, "next_atom_beyond_those_A": 3.03, "Voronoi_volume_A3": 14.7, "Bader_charge_e": 0.05}, "top_over_the_lowest_form_eV": {"r²SCAN": 1.16}}, {"hop": 4, "between_forms": ["A", "one that isn't listed"], "atoms_that_move_A": [["Cu", 2.91]], "Cu_at_the_top": {"height_A": 0.94, "neighbours_A": {"Cu": [2.3, 2.32, 2.45, 2.51, 2.67, 2.75], "Te": [2.45]}, "next_atom_beyond_those_A": 2.98, "Voronoi_volume_A3": 15.0, "Bader_charge_e": 0.07}, "top_over_the_lowest_form_eV": {"r²SCAN": 1.17}}, {"hop": 5, "between_forms": ["E", "C"], "atoms_that_move_A": [["Cu", 2.35]], "Cu_at_the_top": {"height_A": 2.19, "neighbours_A": {"Cu": [2.35, 2.37, 2.37, 2.39, 2.61, 2.66, 2.77, 2.88], "Te": [2.93]}, "next_atom_beyond_those_A": 3.25, "Voronoi_volume_A3": 14.5, "Bader_charge_e": 0.07}, "top_over_its_two_ends_eV": {"r²SCAN": [0.27, 0.83]}, "top_over_the_lowest_form_eV": {"r²SCAN": 1.19}}], "lowest_route_along_[1-10]": {"hops_in_a_repeat": 6, "repeat_A": {"[1-10]": 2.53, "[33-2]": 0.0}, "highest_hop": 1, "migration_barrier_eV": {"r²SCAN": 0.9, "PBEsol": 0.92, "RPBE": 0.77}}, "lowest_route_along_[33-2]": {"hops_in_a_repeat": 13, "repeat_A": {"[1-10]": 1.26, "[33-2]": 4.19}, "highest_hop": 5, "migration_barrier_eV": {"r²SCAN": 1.19, "PBEsol": 1.26, "RPBE": 1.03}}}, {"defect": "Te as an interstitial, or on a site beside an interstitial Cu atom", "not_calculated": "The learned potential put this defect's forms, and any routes that it found, over 1 eV above another's."}], "result": {"in the perfect crystal": {"carried_in_r²SCAN_by": "Te in place of Cu, with one Cu vacancy", "activation_energy_eV": {"r²SCAN": 1.54, "PBEsol": 1.66, "RPBE": 1.34}}, "along [1-10]": {"carried_in_r²SCAN_by": "Te in place of Cu, with one Cu vacancy", "activation_energy_eV": {"r²SCAN": 1.26, "PBEsol": 1.35, "RPBE": 1.07}}, "along [33-2]": {"carried_in_r²SCAN_by": "Te in place of Cu, with one Cu vacancy", "activation_energy_eV": {"r²SCAN": 1.55, "PBEsol": 1.69, "RPBE": 1.33}}, "segregation_energy_eV_negative_if_bound": {"r²SCAN": -0.5, "PBEsol": -0.49, "RPBE": -0.39}, "easiest_top_over_the_lowest_state_in_the_perfect_crystal_eV": {"r²SCAN": 0.76, "PBEsol": 0.86, "RPBE": 0.68}, "easiest_direction_less_the_perfect_crystal_eV": {"r²SCAN": -0.28, "PBEsol": -0.31, "RPBE": -0.27}, "agreement": "The methods agree on the sign. In r²SCAN, PBEsol and RPBE the activation energy is lower along the boundary. They span 0.04 eV, or 13% of the largest.", "with_the_segregation_energy_counted": {"about": "That difference plus the segregation energy is the change in the activation energy of the flux of Te, while it's dilute and in equilibrium with the perfect crystal. A strongly bound one soon fills its sites, and then gains less.", "easiest_direction_less_the_perfect_crystal_eV": {"r²SCAN": -0.78, "PBEsol": -0.8, "RPBE": -0.66}, "agreement": "The methods agree on the sign. In r²SCAN, PBEsol and RPBE that flux has a lower activation energy along the boundary. They span 0.14 eV, or 18% of the largest."}, "log10_rates": {"about": "The common logarithm of (kT/h) exp(−E/kT), per second, with that activation energy as E. The prefactor is assumed, and entropies and correlation are left out, so it may be off by a few powers of ten.", "at_100_C": {"easiest direction": {"r²SCAN": -4.1, "PBEsol": -5.3, "RPBE": -1.6, "spread": 3.7}, "perfect crystal": {"r²SCAN": -7.9, "PBEsol": -9.5, "RPBE": -5.2, "spread": 4.3}}, "at_400_C": {"easiest direction": {"r²SCAN": 3.7, "PBEsol": 3.0, "RPBE": 5.1, "spread": 2.1}, "perfect crystal": {"r²SCAN": 1.6, "PBEsol": 0.7, "RPBE": 3.1, "spread": 2.4}}}}, "structures": {"of": "Te in place of Cu, with one Cu vacancy, at the boundary, relaxed in r²SCAN", "cell_A": [[5.0567, -8.3857, 0.0], [5.0567, 8.3857, 0.0], [0.0, 0.0, 24.0057]], "boundary_at_z_A": 12.0, "symbols": "Cu Cu Cu Cu Cu Cu Cu Cu Cu Cu Cu Cu Cu Cu Cu Cu Cu Cu Cu Cu Cu Cu Cu Cu Cu Cu Cu Cu Cu Cu Cu Cu Cu Cu Cu Cu Cu Cu Cu Cu Cu Cu Cu Cu Cu Cu Cu Cu Cu Cu Cu Cu Cu Cu Cu Cu Cu Cu Cu Cu Cu Cu Cu Cu Cu Cu Cu Cu Cu Cu Cu Cu Cu Cu Cu Cu Cu Cu Cu Cu Cu Cu Cu Cu Cu Cu Cu Cu Cu Cu Cu Cu Cu Cu Cu Cu Cu Cu Cu Cu Cu Cu Cu Cu Cu Cu Cu Cu Cu Cu Cu Cu Cu Cu Cu Cu Cu Cu Cu Cu Cu Cu Cu Cu Cu Cu Cu Cu Cu Cu Cu Cu Cu Cu Cu Cu Cu Cu Cu Cu Cu Cu Cu Cu Cu Cu Cu Cu Cu Cu Cu Cu Cu Cu Cu Cu Cu Cu Cu Cu Cu Cu Cu Cu Cu Cu Cu Cu Cu Cu Cu Cu Cu Cu Te", "lowest_form_A": [[3.16, 2.12, 0.0], [1.9, 0.2, 1.2], [1.9, 0.2, 22.81], [5.69, 2.12, 0.0], [4.42, 0.2, 1.2], [4.42, 0.2, 22.81], [6.95, 6.31, 0.0], [5.69, 4.39, 1.2], [5.69, 4.39, 22.81], [6.95, -2.08, 0.0], [5.69, -4.0, 1.2], [5.69, -4.0, 22.81], [8.22, 2.12, 0.0], [6.95, 0.2, 1.2], [6.95, 0.2, 22.81], [9.48, 6.31, 0.0], [8.22, 4.39, 1.2], [8.22, 4.39, 22.81], [9.48, -2.08, 0.0], [8.22, -4.0, 1.2], [8.22, -4.0, 22.81], [10.75, 2.12, 0.0], [9.48, 0.2, 1.2], [9.48, 0.2, 22.81], [1.9, 2.47, 2.2], [0.64, 0.57, 3.33], [3.16, 2.86, 4.37], [1.91, 0.96, 5.47], [1.91, 3.25, 6.54], [0.64, 1.35, 7.63], [3.18, 3.63, 8.69], [1.91, 1.69, 9.8], [0.56, 1.91, 12.04], [1.91, 1.74, 14.21], [3.16, 3.62, 15.31], [0.65, 1.34, 16.38], [1.91, 3.24, 17.47], [1.9, 0.95, 18.54], [3.16, 2.85, 19.63], [0.64, 0.57, 20.68], [1.9, 2.47, 21.8], [4.43, 2.47, 2.2], [3.16, 0.57, 3.32], [5.69, 2.86, 4.37], [4.43, 0.96, 5.47], [4.43, 3.24, 6.53], [3.17, 1.35, 7.63], [5.71, 3.62, 8.65], [4.45, 1.7, 9.78], [4.54, 3.98, 10.8], [3.26, 1.91, 12.04], [4.44, 3.97, 13.21], [4.43, 1.72, 14.24], [5.7, 3.62, 15.34], [3.17, 1.34, 16.38], [4.43, 3.23, 17.48], [4.43, 0.95, 18.54], [5.69, 2.85, 19.64], [3.16, 0.57, 20.68], [4.42, 2.47, 21.8], [5.69, 6.67, 2.2], [4.43, 4.77, 3.32], [6.96, 7.05, 4.37], [5.7, 5.15, 5.46], [5.7, 7.44, 6.52], [4.43, 5.54, 7.62], [6.97, 7.82, 8.66], [5.71, 5.91, 9.78], [5.71, 8.15, 10.8], [4.46, 6.28, 12.02], [5.72, 8.15, 13.22], [5.7, 5.89, 14.22], [6.97, 7.8, 15.35], [4.43, 5.52, 16.38], [5.7, 7.42, 17.49], [5.69, 5.14, 18.54], [6.96, 7.04, 19.64], [4.43, 4.76, 20.68], [5.69, 6.66, 21.8], [5.69, -1.72, 2.2], [4.43, -3.62, 3.32], [6.96, -1.34, 4.37], [5.7, -3.23, 5.46], [5.7, -0.94, 6.52], [4.44, -2.85, 7.62], [6.97, -0.56, 8.68], [5.68, -2.44, 9.8], [5.69, -0.17, 10.81], [4.42, -2.09, 12.02], [5.68, -0.17, 13.22], [5.7, -2.48, 14.22], [6.97, -0.58, 15.33], [4.44, -2.87, 16.38], [5.7, -0.96, 17.49], [5.7, -3.24, 18.54], [6.96, -1.34, 19.64], [4.43, -3.62, 20.68], [5.69, -1.72, 21.81], [6.96, 2.47, 2.2], [5.69, 0.57, 3.32], [8.23, 2.86, 4.37], [6.96, 0.96, 5.46], [6.96, 3.25, 6.51], [5.71, 1.34, 7.61], [8.23, 3.63, 8.65], [6.97, 1.73, 9.79], [6.97, 3.99, 10.8], [5.73, 2.08, 12.02], [6.97, 3.99, 13.2], [6.97, 1.72, 14.23], [8.23, 3.62, 15.34], [5.7, 1.33, 16.39], [6.96, 3.23, 17.48], [6.96, 0.95, 18.54], [8.22, 2.85, 19.64], [5.69, 0.57, 20.68], [6.95, 2.47, 21.8], [8.22, 6.67, 2.2], [6.96, 4.77, 3.32], [9.49, 7.05, 4.37], [8.23, 5.15, 5.46], [8.23, 7.44, 6.52], [6.97, 5.54, 7.61], [9.5, 7.82, 8.66], [8.23, 5.91, 9.78], [8.23, 8.15, 10.8], [6.97, 6.24, 12.0], [8.22, 8.16, 13.23], [8.23, 5.89, 14.22], [9.49, 7.81, 15.35], [6.96, 5.52, 16.39], [8.23, 7.42, 17.49], [8.23, 5.14, 18.54], [9.49, 7.04, 19.64], [6.96, 4.76, 20.68], [8.22, 6.66, 21.8], [8.22, -1.72, 2.2], [6.96, -3.62, 3.32], [9.49, -1.34, 4.37], [8.23, -3.23, 5.46], [8.23, -0.94, 6.52], [6.97, -2.84, 7.62], [9.5, -0.57, 8.66], [8.26, -2.44, 9.79], [8.25, -0.17, 10.81], [6.97, -1.9, 12.07], [8.26, -0.17, 13.22], [8.23, -2.49, 14.21], [9.5, -0.58, 15.35], [6.97, -2.86, 16.37], [8.22, -0.96, 17.49], [8.22, -3.24, 18.54], [9.49, -1.34, 19.64], [6.96, -3.62, 20.68], [8.22, -1.72, 21.8], [9.48, 2.47, 2.2], [8.22, 0.57, 3.32], [10.76, 2.86, 4.37], [9.49, 0.96, 5.47], [9.5, 3.25, 6.53], [8.23, 1.34, 7.61], [10.76, 3.63, 8.69], [9.49, 1.71, 9.78], [9.41, 3.98, 10.8], [8.21, 2.08, 12.02], [9.5, 3.98, 13.22], [9.51, 1.72, 14.24], [10.77, 3.62, 15.31], [8.23, 1.33, 16.39], [9.49, 3.23, 17.48], [9.49, 0.95, 18.54], [10.75, 2.85, 19.63], [8.22, 0.57, 20.68], [9.48, 2.47, 21.8], [1.91, 4.04, 11.34]], "top_of_the_easiest_route_A": [[3.16, 2.12, 0.0], [1.9, 0.2, 1.2], [1.9, 0.2, 22.81], [5.69, 2.12, 0.0], [4.42, 0.2, 1.2], [4.42, 0.2, 22.81], [6.95, 6.31, 0.0], [5.69, 4.39, 1.2], [5.69, 4.39, 22.81], [6.95, -2.08, 0.0], [5.69, -4.0, 1.2], [5.69, -4.0, 22.81], [8.22, 2.12, 0.0], [6.95, 0.2, 1.2], [6.95, 0.2, 22.81], [9.48, 6.31, 0.0], [8.22, 4.39, 1.2], [8.22, 4.39, 22.81], [9.48, -2.08, 0.0], [8.22, -4.0, 1.2], [8.22, -4.0, 22.81], [10.75, 2.12, 0.0], [9.48, 0.2, 1.2], [9.48, 0.2, 22.81], [1.9, 2.47, 2.2], [0.63, 0.57, 3.32], [3.16, 2.86, 4.37], [1.9, 0.95, 5.45], [1.9, 3.24, 6.52], [0.63, 1.33, 7.6], [3.19, 3.61, 8.67], [1.9, 1.61, 9.74], [0.58, 1.92, 12.05], [1.94, 1.74, 14.21], [3.24, 3.64, 15.47], [0.68, 1.36, 16.39], [1.91, 3.24, 17.51], [1.92, 0.96, 18.55], [3.18, 2.86, 19.65], [0.64, 0.57, 20.68], [1.9, 2.47, 21.81], [4.42, 2.47, 2.2], [3.16, 0.57, 3.32], [5.68, 2.85, 4.37], [4.43, 0.96, 5.46], [4.42, 3.24, 6.53], [3.17, 1.33, 7.61], [5.67, 3.62, 8.7], [4.45, 1.7, 9.8], [4.52, 3.97, 11.01], [3.24, 1.84, 11.99], [2.76, 3.92, 13.23], [4.43, 1.82, 14.18], [5.72, 3.64, 15.33], [3.19, 1.34, 16.4], [4.47, 3.24, 17.53], [4.44, 0.96, 18.55], [5.71, 2.86, 19.65], [3.17, 0.57, 20.69], [4.43, 2.47, 21.81], [5.68, 6.66, 2.2], [4.42, 4.76, 3.32], [6.95, 7.04, 4.36], [5.69, 5.15, 5.45], [5.69, 7.43, 6.5], [4.43, 5.54, 7.62], [6.95, 7.78, 8.65], [5.68, 5.88, 9.82], [5.7, 8.13, 10.82], [4.45, 6.27, 12.07], [5.74, 8.15, 13.24], [5.71, 5.89, 14.23], [6.99, 7.81, 15.36], [4.48, 5.55, 16.42], [5.73, 7.44, 17.5], [5.72, 5.15, 18.56], [6.98, 7.05, 19.65], [4.44, 4.77, 20.69], [5.7, 6.67, 21.81], [5.69, -1.72, 2.2], [4.42, -3.62, 3.32], [6.95, -1.34, 4.37], [5.69, -3.24, 5.46], [5.69, -0.94, 6.52], [4.41, -2.85, 7.6], [6.96, -0.56, 8.68], [5.63, -2.41, 9.77], [5.69, -0.19, 10.82], [4.44, -2.11, 12.03], [5.7, -0.18, 13.23], [5.76, -2.5, 14.21], [6.97, -0.55, 15.36], [4.47, -2.86, 16.37], [5.71, -0.94, 17.48], [5.71, -3.23, 18.54], [6.97, -1.34, 19.64], [4.43, -3.62, 20.68], [5.7, -1.72, 21.81], [6.95, 2.47, 2.2], [5.69, 0.57, 3.32], [8.21, 2.85, 4.36], [6.95, 0.96, 5.46], [6.94, 3.24, 6.52], [5.7, 1.35, 7.62], [8.19, 3.61, 8.64], [6.96, 1.72, 9.8], [6.94, 3.97, 10.81], [5.73, 2.04, 12.02], [6.92, 3.98, 13.2], [6.97, 1.73, 14.23], [8.25, 3.62, 15.33], [5.7, 1.36, 16.38], [6.99, 3.24, 17.48], [6.97, 0.96, 18.54], [8.24, 2.86, 19.63], [5.7, 0.57, 20.69], [6.96, 2.47, 21.81], [8.22, 6.66, 2.2], [6.95, 4.76, 3.32], [9.48, 7.05, 4.37], [8.21, 5.15, 5.46], [8.22, 7.43, 6.51], [6.94, 5.52, 7.6], [9.48, 7.82, 8.65], [8.19, 5.89, 9.77], [8.22, 8.1, 10.79], [6.97, 6.22, 12.02], [8.24, 8.15, 13.22], [8.25, 5.89, 14.21], [9.51, 7.82, 15.34], [6.99, 5.53, 16.39], [8.25, 7.43, 17.49], [8.25, 5.15, 18.54], [9.5, 7.05, 19.64], [6.97, 4.77, 20.69], [8.22, 6.67, 21.81], [8.21, -1.72, 2.2], [6.95, -3.62, 3.32], [9.48, -1.34, 4.36], [8.22, -3.24, 5.46], [8.22, -0.94, 6.52], [6.96, -2.84, 7.61], [9.49, -0.57, 8.67], [8.27, -2.43, 9.8], [8.23, -0.18, 10.83], [7.0, -2.0, 12.09], [8.27, -0.17, 13.23], [8.28, -2.4, 14.3], [9.53, -0.55, 15.38], [6.98, -2.84, 16.41], [8.24, -0.94, 17.5], [8.24, -3.23, 18.55], [9.5, -1.34, 19.64], [6.96, -3.62, 20.68], [8.22, -1.72, 21.8], [9.48, 2.47, 2.2], [8.21, 0.57, 3.32], [10.75, 2.86, 4.36], [9.48, 0.95, 5.45], [9.47, 3.24, 6.5], [8.22, 1.34, 7.61], [10.7, 3.61, 8.6], [9.47, 1.69, 9.78], [9.35, 3.98, 10.8], [8.21, 2.08, 12.03], [9.5, 3.98, 13.21], [9.52, 1.72, 14.24], [10.84, 3.63, 15.28], [8.24, 1.35, 16.39], [9.52, 3.25, 17.46], [9.5, 0.96, 18.54], [10.75, 2.86, 19.64], [8.23, 0.57, 20.68], [9.49, 2.47, 21.81], [1.83, 3.98, 10.94]]}, "run_times": ["search for forms and paths on the learned potential PET-MAD, 13 runs (107 to 176 atoms): 3 to 4,133 s each on 8 vCPUs (AMD EPYC, Intel Xeon).", "search for forms and paths on the learned potential PET-MAD, 2 runs (175 to 177 atoms): 1,581 to 8,772 s each on 16 vCPUs (AMD EPYC).", "force constants on the learned potential PET-MAD, from which DFT's optimiser starts, 10 runs (175 to 176 atoms): 80 to 282 s each on 8 vCPUs (AMD EPYC).", "r²SCAN relaxations of forms, paths and saddles in the DFT code, 11 runs (175 to 176 atoms): 12 to 65 s each on one H100.", "r²SCAN single point, with a search for lower electronic states, in the DFT code, 16 runs (107 to 176 atoms): 34 to 66 s each on one H100.", "PBEsol stresses of the perfect crystal, for its lattice, in the DFT code (1 atoms): 4 s on 16 vCPUs (AMD EPYC).", "PBEsol single point, with a search for lower electronic states, in the DFT code, 5 runs (175 to 176 atoms): 27 to 31 s each on one H100.", "RPBE stresses of the perfect crystal, for its lattice, in the DFT code (1 atoms): 5 s on 16 vCPUs (AMD EPYC).", "RPBE single point, with a search for lower electronic states, in the DFT code, 5 runs (175 to 176 atoms): 27 to 29 s each on one H100.", "r²SCAN single point, with a search for lower electronic states, in the DFT code, 2 runs (108 to 176 atoms): 371 to 789 s each on 16 vCPUs (AMD EPYC).", "PBEsol single point, with a search for lower electronic states, in the DFT code (176 atoms): 521 s on 16 vCPUs (AMD EPYC).", "RPBE single point, with a search for lower electronic states, in the DFT code (176 atoms): 469 s on 16 vCPUs (AMD EPYC).", "r²SCAN relaxations of forms, paths and saddles in the DFT code, 5 runs (107 to 108 atoms): 232 to 726 s each on 8 vCPUs (AMD EPYC 9755).", "PBEsol single point, with a search for lower electronic states, in the DFT code, 4 runs (107 to 108 atoms): 311 to 730 s each on 8 vCPUs (AMD EPYC, AMD EPYC 9755).", "RPBE single point, with a search for lower electronic states, in the DFT code, 4 runs (107 to 108 atoms): 339 to 771 s each on 8 vCPUs (AMD EPYC, AMD EPYC 9755)."]}